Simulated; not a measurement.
{"formula": "Na4GaNp3S8", "space_group": "R-3m", "property": "band gap", "method": {"name": "HSE06, without phonons or spin–orbit coupling", "program": "dft", "known_error": "In our tests HSE06 left no gap in two magnets that are measured to have one of about 1 eV or more."}, "notes": ["The calculation keeps the crystal's symmetry, so it could miss a gap that needs orbitals or charges to order, or atoms to pair.", "The remaining notes are on the crystal's structure and ground state.", "A partly filled 5f shell has several states in r²SCAN, and a calculation can end in one that is up to 0.1 eV per atom above the lowest, with another gap and another ranking of the magnetic orders.", "The ground state's moments on neptunium are the spins alone, without the orbital moments that spin–orbit coupling brings. The real moments on neptunium, and their order, may be quite different, or they may vanish.", "r²SCAN puts the filled 5f levels of neptunium too high and the empty ones too low, which can close a gap, and then makes its magnetic order unreliable.", "r²SCAN can give a metal moments that are too large, or that the real one lacks, and can choose the wrong order."], "caution": "The crystal's structure or ground state is in some doubt; see the notes after the results.", "values": {"band_gap_eV": 0.0}, "structure": {"cell": {"a": 8.025, "c": 19.694}, "sites": [["Na", "3a", 0, 0, 0], ["Na", "9e", 0.5, 0, 0], ["Ga", "3b", 0, 0, 0.5], ["Np", "9d", 0.5, 0, 0.5], ["S", "6c", 0, 0, 0.2449], ["S", "18h", 0.1754, 0.8246, 0.0929]], "relaxed_in": "r²SCAN", "starting_structure": "a calculated one from the Alexandria database"}, "ground_state": {"method": "r²SCAN", "program": "dft", "energy_above_hull_meV_per_atom": 79, "band_gap_eV": 0.0, "band_gap_with_spin_orbit_eV": 0.0, "magnetic_order": "ferromagnetic", "kind_of_order_is_decided_in_this_method": false}, "notes_on_the_results": {"notes": ["Neither spin has a gap at the Fermi level in HSE06.", "The remaining notes are on the crystal's structure and ground state.", "The magnetic order is undecided, since the lowest states are too close to rank with confidence.", "Spin–orbit coupling takes the ground state's density of states at the Fermi level from 0.28 to 0.34 per eV per atom."]}, "run_times": {"this_property": ["HSE06 single point with band energies (16 atoms, 50 k-points, bands at 5 k-points, spin-polarised): 3.4 h on 16 vCPUs (AMD EPYC).", "HSE06 single point with band energies (16 atoms, 50 k-points, bands at 5 k-points, spin-polarised): 63 min on 32 vCPUs (Intel Xeon).", "PBEsol+U single point, 3 runs (16 atoms, 2×2×2 k-mesh, spin-polarised): 9 to 89 s each on 4 vCPUs, summing to 2.1 min.", "PBEsol+U search for the lowest filling of the orbitals (16 atoms, 2×2×2 k-mesh, spin-polarised, light settings): 95 s on 4 vCPUs (AMD EPYC).", "Together these used 87 vCPU-hours."]}}